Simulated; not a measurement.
{"formula": "VNi8", "space_group": "I4/mmm", "property": "magnetic moments under pressure", "method": {"name": "r²SCAN, from cells of slightly less and more volume with the shape and atoms relaxed, at 0 K", "program": "dft", "known_error": "In our tests of r²SCAN on three strongly magnetic metals, the net moment's fall with pressure was within 12% of the measured one in two of them, but three times too small in YFe₂, and in 29 crystals whose d ln m/d ln V was 1 or more, another meta-GGA found no magnetic order in half, and typically differed by a factor of two in the rest."}, "notes": ["The remaining notes are on the crystal's structure and ground state.", "r²SCAN can give a metal moments that are too large, or that the real one lacks, and can choose the wrong order."], "values": {"log_moment_slope_with_log_volume": 2.46, "hydrostatic_bulk_modulus_GPa": 225}, "structure": {"cell": {"a": 7.415, "c": 3.482}, "sites": [["V", "2a", 0, 0, 0], ["Ni", "8h", 0.3348, 0.3348, 0], ["Ni", "8i", 0.3326, 0, 0]], "relaxed_in": "r²SCAN", "starting_structure": "a calculated one from the Alexandria database"}, "ground_state": {"method": "r²SCAN", "program": "dft", "energy_above_hull_meV_per_atom": 8, "magnetic_order": "ferrimagnetic"}, "notes_on_the_results": {"notes": ["With 2% less and more volume (steps of 0.02 in ln V), and the shape and atoms relaxed, in the same magnetic order, the pressure changes by +4.72 and −4.27 GPa, which is a bulk modulus of 225 GPa. Each 1% of volume changes a by 0.34% and c by 0.33%.", "The integral of the spin density's size, which is 0.52 μB per atom, changes by −4.82% when squeezed and by +5.00% when stretched, so d ln m/d ln V is 2.46. The net moment changes by −0.078 and +0.070 μB per formula unit."]}, "run_times": {"this_property": ["r²SCAN relaxation in a fixed cell, 7 runs (9 atoms, 1,029 k-points, spin-polarised): from 14 s (1 step) to 24 s (3 steps) on 16 vCPUs (AMD EPYC), summing to 2.1 min."]}}